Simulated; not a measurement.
{"title": "HF splitting its H–F bond, from starts over GaF₂ and N, on GaN(0001), with three F for every four top Ga atoms", "sort": "a cation's further halogenation", "process": "chemical etching, by neutral molecules or atoms in a vacuum, with no ions, light or solvent", "equation": "*GaF₂ + HF(g) → *GaF₂–F + H (on 1 N)", "notation": "A star marks an atom that is bound to the rest of the solid, a dot a dangling bond, and (g) one molecule or atom in the gas. A cation is written with every halogen that touches it, shared ones included, and without its other anions, so that isn't its valence.", "surface": "GaN(0001), with three F for every four top Ga atoms.", "molecules": ["HF, hydrogen fluoride"], "series": [{"series": "A molecule parts over two of the surface's atoms (the proton's relay: none; the surface: GaN(0001), with three F for every four top Ga atoms; the site: 1; the cation's halogens: F₂; the atoms to which its halves are drawn: Ga and N)", "what_changes": "the etchant", "here": "HF"}, {"series": "A molecule parts over two of the surface's atoms (the etchant: HF; the surface: GaN(0001), with three F for every four top Ga atoms; the site: 1; the cation's halogens: F₂; the atoms to which its halves are drawn: Ga and N)", "what_changes": "the proton's relay", "here": "none"}, {"series": "A molecule parts over two of the surface's atoms (the etchant: HF; the proton's relay: none; the cation's halogens: F₂; the atoms to which its halves are drawn: a cation and N)", "what_changes": "the surface and its site", "here": "GaN(0001), with three F for every four top Ga atoms; site 1, Ga and N"}, {"series": "A molecule parts over two of the surface's atoms (the etchant: HX; the proton's relay: none; the surface: GaN(0001), with three X for every four top Ga atoms; the site: 1; the cation's halogens: X₂; the atoms to which its halves are drawn: Ga and N)", "what_changes": "the halogen X", "here": "F"}], "method": {"slab": "The slab was cut from the bulk crystal, with 4 bilayers, and H on three in four of the back's N atoms, which fills its bands. The lowest 2 bilayers and those H are held. The top's arrangement is the lowest in DFT of several that annealing with the learned potential PET-MAD-S proposed. For this record DFT relaxed all but the 57 held atoms of the slab's 114 (Ga₄₈N₄₈H₉F₉), in a periodic cell of 11.01 by 11.01 Å at 120° (1.05 nm²) that is 27.5 Å high.", "dft": "Plane-wave PAW DFT, with a cutoff of 570 eV (around which the plane waves fade out), a 2×2 mesh of k-points shifted from Γ by 0.5 and 0.5 of a step, Gaussian smearing of 0.01 eV and a dipole correction. Each gas is one molecule in a box, at the same cutoff. Structures were converged on r²SCAN+rVV10's own forces, to 0.03 eV/Å unless a doubt says otherwise, by our optimiser, in which a learned potential only chooses the next point. Each energy is then a single point with a search for lower electronic states, magnetic ones included. The values in HSE06-D3(BJ), rev-vdW-DF2, RPBE and ωB97M-V are such single points on r²SCAN+rVV10's structures, and not those methods' own minima or saddles. RPBE has no dispersion term, so can put a state that dispersion binds, as it does a large adsorbed molecule, far too high.", "search": "Paths were searched with the potential PET-MAD (PET-MAD-S 1.6, learned from r²SCAN without spin), with D3(BJ) added. From 3 choices of reacting atoms it relaxed 104 poses with the bonds half made, tried to climb from 10 of them to saddles, and drove the bonds from 10 other starts, and found 15 paths, repeats included. 3 of the lowest paths were then tried in DFT. The record gives one that runs downhill from the gas if there is one, and otherwise the lowest, preferring those without side reactions. Each saddle has a negative curvature in DFT, and was followed down on both sides. A lower path, or another reaction altogether, may exist. Any barrier between the gas and the path's start wasn't searched for in DFT. Beside those counts, a second search from 29 new starts, with another learned potential, offered DFT no further path.", "zero_point_terms": "They are harmonic, from the vibrations of 11 atoms at and around the reacting bonds, with all the others held.", "warnings": "The optimiser's points go through the program's interface for dynamics, which can warn of a trajectory's energy whenever the search jumps to an unrelated structure. A real change of electronic state at a given structure shows against its single point, and is then listed as a doubt."}, "known_errors": ["This sort of step hasn't been checked against measurements. Where 17 saddles from the same search were set against experiments, mostly for small molecules on silicon and metals, r²SCAN+rVV10's energy from the gas was off by 0.38 eV on average (70% of their mean size), and too low in 16.", "In a random 44 steps with a whole barrier, a harder search from another seed moved that by a mean 0.04 eV (3%), and lowered no highest saddle by over 0.05 eV, but in two it found only a barrier 0.3 or 0.5 eV (5 or 48%) higher. Of eight with a partial or stray path, it lowered one by 1.05 eV (75% of those barriers' mean). Of 11 with no barrier, it gave a saddle in one. ", "Energies are electronic ones, extrapolated to no smearing, with no zero-point, thermal or entropy terms and no spin–orbit coupling. They hold for this slab and coverage, and the slab's size wasn't varied for this case."], "doubts": ["Some of these results are doubtful; see the notes after them."], "reacting_bonds": {"mechanism_searched": "The molecule's F goes to Ga. Its H is drawn towards N, but may end elsewhere.", "site_and_mechanism": "over two bonded atoms", "bonds_to_form": ["Ga87–F115"], "bonds_to_break": ["F115–H116"], "pairs_that_the_search_drew_together": ["N75–H116"], "bonds_free_to_break_or_stay": ["Ga87–N75"]}, "outcome": "One saddle was found on the path. The reacting atom loses a halogen on the way, so the path doesn't end in the named product.", "values": [{"quantity": "barrier, on a path to another product", "definition": "The energy of the saddle less that of the path's start.", "eV": {"r²SCAN+rVV10": 1.45, "HSE06-D3(BJ)": 1.47, "rev-vdW-DF2": 1.5, "RPBE": 1.5, "ωB97M-V": 1.54}, "agreement": "The slab's 4 methods with dispersion span 0.09 eV, or 6% of r²SCAN+rVV10's value.", "zero_point_term_to_add_eV": {"r²SCAN+rVV10": -0.07}}, {"quantity": "saddle's energy from the gas, on a path to another product", "definition": "The energy of the saddle less that of the reactants apart. It's negative where the saddle lies below the gas's level.", "eV": {"r²SCAN+rVV10": 0.16, "HSE06-D3(BJ)": 0.37, "rev-vdW-DF2": 0.47, "RPBE": 0.97, "ωB97M-V": 0.38}, "agreement": "The slab's 4 methods with dispersion agree on the sign, and span 0.31 eV, or 194% of r²SCAN+rVV10's value. RPBE, without dispersion, has the same sign as r²SCAN+rVV10.", "zero_point_term_to_add_eV": {"r²SCAN+rVV10": -0.01}}, {"quantity": "reverse barrier, with further reactions", "definition": "The energy of the saddle less that of the path's end. It isn't that of the equation as written, since other bonds have changed too (in the path's end, Ga87–F107 parted).", "eV": {"r²SCAN+rVV10": 0.63, "HSE06-D3(BJ)": 0.65, "rev-vdW-DF2": 0.57, "RPBE": 0.64, "ωB97M-V": 0.69}, "agreement": "The slab's 4 methods with dispersion span 0.12 eV, or 19% of r²SCAN+rVV10's value.", "zero_point_term_to_add_eV": {"r²SCAN+rVV10": -0.13}}, {"quantity": "adsorption energy", "definition": "The energy of the path's start less that of the reactants apart. It's negative where the gas binds, before it reacts. Only places near the reacting sites were searched.", "eV": {"r²SCAN+rVV10": -1.29, "HSE06-D3(BJ)": -1.1, "rev-vdW-DF2": -1.03, "RPBE": -0.53, "ωB97M-V": -1.16}, "agreement": "The slab's 4 methods with dispersion agree on the sign, and span 0.26 eV, or 20% of r²SCAN+rVV10's value. RPBE, without dispersion, has the same sign as r²SCAN+rVV10.", "zero_point_term_to_add_eV": {"r²SCAN+rVV10": 0.06}}, {"quantity": "reaction energy, with further reactions", "definition": "The energy of the path's end less that of the reactants apart. It's negative where the step releases energy. The product is the minimum in which this path ends, and may not be the lowest. It isn't that of the equation as written, since other bonds have changed too (in the path's end, Ga87–F107 parted).", "eV": {"r²SCAN+rVV10": -0.48, "HSE06-D3(BJ)": -0.28, "rev-vdW-DF2": -0.1, "RPBE": 0.34, "ωB97M-V": -0.31}, "agreement": "The slab's 4 methods with dispersion agree on the sign, and span 0.38 eV, or 79% of r²SCAN+rVV10's value. RPBE, without dispersion, has the opposite sign to r²SCAN+rVV10.", "zero_point_term_to_add_eV": {"r²SCAN+rVV10": 0.13}}], "states": {"about": "All of these are r²SCAN+rVV10's, unless a key names another method. An atom's number is its place in the cell, and a bonded neighbour is any atom within about 1.3 times the sum of the covalent radii, which at a saddle can be a mere contact. Energies count from the surface before the step, with any arriving gas far away. An imaginary wavenumber is from DFT's curvature along a direction that the optimiser's model gave, so its size is a lower limit. Stiff vibrations are the harmonic ones above 1300 cm⁻¹, of the atoms around the reacting bonds alone. A slab's gap and edges are those of the whole thin slab at its k-points, surface states and underside included, so they aren't the material's own. Those points omit Γ, so they can overstate even the slab's gap, and serve only to compare states. Where a molecule has no bound empty level, its LUMO is a state of its box. The dipole is the whole cell's, and is positive where its positive end is on top.", "in_order": [{"state": "the surface before the step", "is": "a minimum", "lengths_Å": {"Ga87–N75": 1.98}, "bonded_neighbours_Å": {"N75": "Ga88 1.95, Ga96 1.97, Ga87 1.98, Ga63 1.99", "Ga87": "N74 1.92, N75 1.98, N83 1.98, F107 2.18, F106 2.18"}, "bader_charges_e": {"N75": -1.61, "Ga87": 1.79}, "gap_eV": {"r²SCAN+rVV10": 2.93, "HSE06-D3(BJ)": 3.7}, "band_edges_from_the_vacuum_eV": {"r²SCAN+rVV10": {"highest_filled": -8.45, "lowest_empty": -5.52}, "HSE06-D3(BJ)": {"highest_filled": -9.04, "lowest_empty": -5.35}}, "dipole_e_Å": -2.35}, {"state": "the arriving gas", "is": "a molecule of HF", "lengths_Å": {"F115–H116": 0.92}, "stiff_vibrations_per_cm": [4095], "bonded_neighbours_Å": {"F115": "H116 0.92", "H116": "F115 0.92"}, "bader_charges_e": {"F115": -0.72, "H116": 0.72}, "homo_lumo_gap_eV": {"r²SCAN+rVV10": 9.73, "HSE06-D3(BJ)": 10.74}}, {"state": "the path's start", "is": "a minimum", "energy_eV": -1.29, "lengths_Å": {"Ga87–F115": 1.95, "F115–H116": 1.05, "N75–H116": 2.76, "Ga87–N75": 1.98}, "stiff_vibrations_per_cm": [1909], "bonded_neighbours_Å": {"N75": "Ga96 1.94, Ga88 1.96, Ga63 1.98, Ga87 1.98", "Ga87": "N74 1.94, N83 1.96, N75 1.98, F115 1.95", "F115": "H116 1.05, Ga87 1.95", "H116": "F115 1.05, F114 1.27"}, "bader_charges_e": {"N75": -1.63, "Ga87": 1.82, "F115": -0.74, "H116": 0.74, "sum over the atoms from the gas": 0.0}, "gap_eV": {"r²SCAN+rVV10": 2.94, "HSE06-D3(BJ)": 3.7}, "dipole_e_Å": -2.21, "other_bonds_since_the_reactants": "F114–H116 formed"}, {"state": "the saddle", "is": "a saddle", "energy_eV": 0.16, "lengths_Å": {"Ga87–F115": 1.89, "F115–H116": 1.12, "N75–H116": 1.37, "Ga87–N75": 2.33}, "angles_deg": {"H116–F115–Ga87": 77, "N75–Ga87–F115": 69}, "imaginary_wavenumber_per_cm": 749, "stiff_vibrations_per_cm": [1707], "bonded_neighbours_Å": {"N75": "Ga88 1.94, Ga96 2.00, Ga63 2.06, Ga87 2.33", "Ga87": "F115 1.89, F106 2.01, N74 1.90, N83 1.93, N75 2.33", "F115": "H116 1.12, Ga87 1.89", "H116": "F115 1.12"}, "bader_charges_e": {"N75": -1.65, "Ga87": 1.85, "F115": -0.7, "H116": 0.61, "sum over the atoms from the gas": -0.08}, "gap_eV": {"r²SCAN+rVV10": 2.96, "HSE06-D3(BJ)": 3.71}, "dipole_e_Å": -2.48, "other_bonds_since_the_reactants": "Ga87–F107 parted"}, {"state": "the path's end", "is": "a minimum", "energy_eV": -0.48, "lengths_Å": {"Ga87–F115": 1.76, "F115–H116": 1.83, "N75–H116": 1.01, "Ga87–N75": 3.0}, "stiff_vibrations_per_cm": [3566], "bonded_neighbours_Å": {"N75": "H116 1.01, Ga88 1.93, Ga96 1.96, Ga63 1.97", "Ga87": "F115 1.76, F106 1.89, N74 1.92, N83 1.98", "F115": "Ga87 1.76", "H116": "N75 1.01"}, "bader_charges_e": {"N75": -1.46, "Ga87": 1.87, "F115": -0.72, "H116": 0.36, "sum over the atoms from the gas": -0.36}, "gap_eV": {"r²SCAN+rVV10": 2.97, "HSE06-D3(BJ)": 3.73}, "dipole_e_Å": -2.53}]}, "structures": {"about": "Positions in Å of the reacting groups and the atoms that hold them, with the vacuum along +z. The minima and saddles are r²SCAN+rVV10's. The slab is periodic in its plane, so two bonded atoms may be printed a cell apart.", "the path's start": "Ga63 0.93 1.59 12.83; N74 3.72 0.01 14.72; N75 0.96 1.59 14.81; N83 0.95 -1.59 14.82; Ga87 1.92 -0.01 15.46; Ga88 1.96 3.19 15.34; Ga96 -0.91 1.59 15.34; F106 3.17 -1.70 16.70; F114 -0.63 1.49 17.18; F115 1.20 0.08 17.27; H116 0.36 0.71 17.35", "the saddle": "Ga63 0.92 1.58 12.90; N74 3.80 -0.02 14.68; N75 0.93 1.64 14.96; N83 0.97 -1.62 14.81; Ga87 2.13 -0.27 15.55; Ga88 1.91 3.27 15.31; Ga96 -1.02 1.67 15.40; F106 3.17 -1.55 16.70; F114 -1.06 2.00 17.14; F115 1.16 0.40 17.03; H116 0.94 1.15 16.23", "the path's end": "Ga63 0.90 1.61 12.80; N74 3.78 -0.08 14.75; N75 0.78 1.85 14.75; N83 1.02 -1.65 14.86; Ga87 2.28 -0.50 15.87; Ga88 1.90 3.32 15.30; Ga96 -1.04 1.68 15.46; F106 3.40 -1.65 16.87; F114 -1.16 2.07 17.18; F115 1.12 0.29 16.93; H116 1.12 1.04 15.27"}, "notes_on_the_results": {"doubts": ["The slab is undoped, so the field of the crystal's spontaneous polarisation isn't screened by carriers. In the pattern that was calculated for this cell, two F in three lean into uneven bridges.", "By the path's end, Ga87–F107 parted too. The search didn't ask for that, and the energies include it."]}, "run_times": ["search for the step's paths with the learned potential PET-MAD and D3(BJ) (116 atoms): 2,381 s on 16 vCPUs (AMD EPYC).", "starts for a second search with the learned potential PET-MAD and D3(BJ) (116 atoms): 438 s on 8 vCPUs (AMD EPYC).", "searches for saddles and their ends with a learned potential, and not DFT (116 atoms): 14 s on one shared H100.", "r²SCAN+rVV10 relaxation, with the learned potential PET-MAD choosing the steps, 5 runs (114 to 116 atoms): 94 to 308 s each on 16 vCPUs (AMD EPYC, AMD EPYC 9755, Intel Xeon 6975P-C, Intel Xeon Platinum 8488C).", "r²SCAN+rVV10 single point, with a search for lower electronic states, 8 runs (114 to 116 atoms): 116 to 305 s each on 16 vCPUs (AMD EPYC, Intel Xeon, Intel Xeon 6975P-C).", "r²SCAN+rVV10 relaxation of a molecule in the DFT code, with the learned potential PET-MAD choosing the steps (2 atoms): 11 s on 8 vCPUs (AMD EPYC).", "r²SCAN+rVV10 single point of a molecule in the DFT code, with a search for lower electronic states (2 atoms): 17 s on 8 vCPUs (AMD EPYC).", "r²SCAN+rVV10 search for saddles and their ends in the DFT code, with the learned potential PET-MAD choosing the steps (116 atoms): 2,184 s on 16 vCPUs (AMD EPYC 9755).", "search for the lowest product with the learned potential PET-MAD and D3(BJ) (116 atoms): 363 s on 16 vCPUs (AMD EPYC).", "rev-vdW-DF2 single point of a molecule in the DFT code, with a search for lower electronic states (2 atoms): 9 s on 8 vCPUs (AMD EPYC).", "RPBE single point of a molecule in the DFT code, with a search for lower electronic states (2 atoms): 6 s on 8 vCPUs (AMD EPYC).", "HSE06-D3(BJ) single point of a molecule in the DFT code, with a search for lower electronic states (2 atoms): 12 s on 8 vCPUs (AMD EPYC).", "ωB97M-V single point of a molecule in the DFT code, with a search for lower electronic states (2 atoms): 30 s on 8 vCPUs (AMD EPYC).", "rev-vdW-DF2 single point, with a search for lower electronic states (114 atoms): 102 s on 16 vCPUs (AMD EPYC).", "RPBE single point, with a search for lower electronic states (114 atoms): 94 s on 16 vCPUs (AMD EPYC).", "HSE06-D3(BJ) single point, with a search for lower electronic states (114 atoms): 951 s on 16 vCPUs (AMD EPYC).", "ωB97M-V single point, with a search for lower electronic states (114 atoms): 5,203 s on 16 vCPUs (AMD EPYC 9755).", "rev-vdW-DF2 single points on 3 structures in the DFT code, with a search for lower electronic states (116 atoms): 258 s on 16 vCPUs (AMD EPYC).", "RPBE single points on 3 structures in the DFT code, with a search for lower electronic states (116 atoms): 800 s on 16 vCPUs (Intel Xeon).", "HSE06-D3(BJ) single points on 3 structures in the DFT code, with a search for lower electronic states (116 atoms): 3,249 s on 16 vCPUs (AMD EPYC).", "ωB97M-V single points on 3 structures in the DFT code, with a search for lower electronic states (116 atoms): 15,585 s on 16 vCPUs (Intel Xeon).", "r²SCAN+rVV10 force constants by finite differences in the DFT code, 4 runs (114 to 116 atoms): 939 to 2,061 s each on 16 vCPUs (AMD EPYC, Intel Xeon).", "r²SCAN+rVV10 force constants by finite differences in the DFT code (2 atoms): 25 s on 8 vCPUs (AMD EPYC)."]}